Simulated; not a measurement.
{"formula": "BaSr(O2)2", "space_group": "C2/m", "property": "large polarons", "method": {"name": "r²SCAN, by Fröhlich's model and Feynman's solution of it, from the band masses, the Born charges and the vibrations at Γ", "program": "dft", "known_error": "In our tests on six simple semiconductors and halides, the electrons' coupling lay within 20% of the value that follows from measurements in five (listed by Devreese, arXiv:cond-mat/0004497) and was half of it in CuCl (whose measured phonon we took from memory), and holes, edges of d or f bands and compounds of Pb, Bi or Po weren't tested."}, "notes": ["Masses are in electron masses, at the polar phonons' energy from each band edge, and α is the Fröhlich coupling. The model leaves out short-range forces, which can trap a carrier whatever its α.", "Here k is in the reciprocal vectors of the cell that is given.", "The remaining notes are on the crystal's structure and ground state.", "The gap in r²SCAN is typically 20 to 30% too narrow, by our tests."], "values": {"electron_frohlich_coupling": 4.66, "electron_polaron_binding_meV": 202, "electron_polaron_mass_m_e": null, "hole_frohlich_coupling": 10.1, "hole_polaron_binding_meV": null, "hole_polaron_mass_m_e": null, "mean_longitudinal_polar_phonon_meV": 40}, "structure": {"cell": {"a": 6.689, "b": 5.196, "c": 5.378, "beta": 91.02}, "sites": [["Ba", "2a", 0, 0, 0], ["Sr", "2d", 0, 0.5, 0.5], ["O", "4i", 0.1111, 0, 0.4974], ["O", "4i", 0.3957, 0, 0.044]], "relaxed_in": "r²SCAN", "starting_structure": "a calculated one from the Open Quantum Materials Database"}, "ground_state": {"method": "r²SCAN", "program": "dft", "energy_above_hull_meV_per_atom": 37, "magnetic_order": "none"}, "notes_on_the_results": {"notes": ["ε∞ is 3.27 and ε₀ is 16.7, and 1/ε∞ − 1/ε₀, as a mean over directions, is 0.245. The longitudinal polar modes that screen most lie between 26 and 48 meV.", "Electrons, at the zone-boundary point k = (0.5, 0.5, −0.5): the conductivity mass is 0.71, and α uses ⟨√m⟩² = 1.0. Summed over the polar modes, α is 4.66, and with a mean phonon of 40 meV the length √(ħ/2mω) is 9.6 Å. The polaron is bound by 202 meV, and its mass is 4.3. With the band's anisotropy, the coupling adds to the polaron's mass, to first order, as α = 6.83 would in a round band. By direction and band, the masses run from about 0.29 to 9.4 or more, so one mass stands for them only roughly. The polaron's mass counts as no value, since at so strong a coupling it rises steeply with any error in α, and the carrier may trap itself. Another valley at the zone-boundary point k = (1, 0, 0), 0.07 eV further from the gap, is left out.", "Holes, at the zone-boundary point k = (1, 0, 0): the conductivity mass is 3.0, and α uses ⟨√m⟩² = 4.7. Summed over the polar modes, α is 10.11, and with a mean phonon of 40 meV the length √(ħ/2mω) is 4.5 Å. The polaron is bound by 547 meV, and its mass is 1000. With the band's anisotropy, the coupling adds to the polaron's mass, to first order, as α = 16.14 would in a round band. By direction and band, the masses run from about 1.2 to 41 or more, so one mass stands for them only roughly. The polaron's binding and mass count as no value, since so strongly coupled a carrier may well trap itself and hop, which a large polaron's model doesn't describe. Many carriers would lie further from the edge than the band was followed, so the conductivity mass and the polaron's mass are rough. Another valley at the zone-boundary point k = (0.5, 0.5, −0.5), 0.12 eV further from the gap, is left out.", "Each band within 0.12 eV of an edge is calculated out to 0.4 Å⁻¹ from it, and interpolated smoothly between the calculated directions. The conductivity mass is from the carriers' mean squared speed in those bands, by Boltzmann's weights. Their kT is set to two fifths of the phonons' energy, so that a parabolic band's current would be carried at that energy.", "For the coupling and the range of masses, a band is taken as a parabola in each direction, which understates α and the polaron's mass where it flattens further out. Where it doesn't reach the phonons' energy, the parabola is fitted where it comes nearest to that, and is rough. In the coupling, a split-off band counts by its Boltzmann factor at 300 K, or is left out if it's over 0.04 eV away and flat in some direction. A polaron's mass is the conductivity mass times the factor that Feynman's whole solution gives for the ellipsoid that best fits its band."]}, "run_times": {"this_property": ["r²SCAN DFPT Γ-point phonons, permittivity and Born charges with their ground state (6 atoms, 108 k-points, 108-point k-mesh for the density and further k-points of its own for the field's response): 11 s on 16 vCPUs (AMD EPYC).", "r²SCAN single point with band energies, 7 runs (6 atoms, 108 k-points): from 5 s (bands at 5 k-points) to 9 s (bands at 189 k-points) on 4 vCPUs (AMD EPYC), summing to 41 s.", "Together these used 5.7 vCPU-minutes."]}}